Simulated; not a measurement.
{"series": "The Au–Pb system: Hall coefficients", "what_changes": "the structure, and the share of Pb where the formulas differ", "about": "These values are gathered from the members' own records, and the series may have further members that aren't given here. A pair of members is compared in the methods that have both. The methods disagree on it if two put it in opposite orders, each by more than any stated margin, and it's otherwise too close to tell if one is within that margin. Signs are counted likewise. A percentage is null where the mean size is within the margin. Agreement between methods doesn't show that they're right.", "quantities": [{"quantity": "the mean weak-field Hall coefficient at 295 K, for equal mean free paths, in 1e-10 m³/C", "methods_and_checks": ["Plane-wave PAW DFT, on perfect crystals at zero pressure, some of which may really be disordered, or stable only at another pressure or temperature. The main method is r²SCAN. Every method takes the main one's 0 K lattice. The transport is semiclassical, and the scattering isn't calculated: all states are assumed to have equal paths. The mean is a third of the Hall tensor's trace, and is negative for electrons. Our Hall coefficients missed their lab check, which was fixed beforehand for equal paths. In 15 nonmagnetic compounds at room temperature, two of them silicides and none an aluminide, the main method's differed from the measured ones by a median 59%, with one sign wrong, and 5 of 14 elements' signs were wrong too. For equal times the compounds' differed by 57%, with no sign wrong. With the phonons' own scattering they differed by 39%, with no sign wrong, in the 14 that gave a value. Most of the measurements are of films or were read off figures, and three doubtful ones were left out. Other studies of three of our worst misses, which we looked for only afterwards, differ from those used by up to tenfold and lie nearer to ours, so these figures may overstate our errors up to twofold."], "members": [{"member": "Au2Pb (Fd-3m)", "note": "In r²SCAN its bands' parts of the mean Hall coefficient for equal paths nearly cancel, so unequal scattering could change even its sign. In LAK the Hall tensor's terms change sharply with energy, which our row of energies may not resolve, so at 295 K it may be 10% off or more.", "r²SCAN": -19.6, "PBEsol": -22.0, "LAK": 4.53, "HSE06": -13.2, "r²SCAN with spin–orbit coupling": -27.8}, {"member": "AuPb2 (I4/mcm)", "note": "In r²SCAN its bands' parts of the mean Hall coefficient for equal paths nearly cancel, so unequal scattering could change even its sign.", "r²SCAN": -0.94, "PBEsol": -0.769, "LAK": -1.33, "HSE06": -0.522, "r²SCAN with spin–orbit coupling": 0.144}, {"member": "AuPb3 (I-42m)", "note": "In HSE06 the program warned of a possible lower state, with a gap or unpaired spins, though true metals can get that warning too. None was searched for. In r²SCAN its bands' parts of the mean Hall coefficient for equal paths nearly cancel, so unequal scattering could change even its sign. In r²SCAN, PBEsol and LAK the Hall tensor's terms change sharply with energy, which our row of energies may not resolve, so at 295 K it may be 10% off or more.", "r²SCAN": 0.872, "PBEsol": 0.748, "LAK": 0.567, "HSE06": 0.28, "r²SCAN with spin–orbit coupling": -2.65}], "agreement": {"margin": 0.05, "all methods": {"on_each_member's_sign": {"agree": 0, "disagree": 3}, "on_each_pair's_order": {"agree": 0, "disagree": 3}}, "PBEsol against r²SCAN": {"on_each_member's_sign": {"agree": 3, "disagree": 0}, "on_each_pair's_order": {"agree": 3, "disagree": 0}, "mean_difference": -0.784, "mean_absolute_difference_as_percent_of_the_mean_size": 12.6, "mean_absolute_difference_in_changes_between_members_as_percent_of_their_mean_size": 12.6}, "LAK against r²SCAN": {"on_each_member's_sign": {"agree": 2, "disagree": 1}, "on_each_pair's_order": {"agree": 1, "disagree": 2}, "mean_difference": 7.81, "mean_absolute_difference_as_percent_of_the_mean_size": 115.9, "mean_absolute_difference_in_changes_between_members_as_percent_of_their_mean_size": 119.8}, "HSE06 against r²SCAN": {"on_each_member's_sign": {"agree": 3, "disagree": 0}, "on_each_pair's_order": {"agree": 3, "disagree": 0}, "mean_difference": 2.08, "mean_absolute_difference_as_percent_of_the_mean_size": 34.6, "mean_absolute_difference_in_changes_between_members_as_percent_of_their_mean_size": 34.2}, "r²SCAN with spin–orbit coupling against r²SCAN": {"on_each_member's_sign": {"agree": 1, "disagree": 2}, "on_each_pair's_order": {"agree": 2, "disagree": 1}, "mean_difference": -3.55, "mean_absolute_difference_as_percent_of_the_mean_size": 59.8, "mean_absolute_difference_in_changes_between_members_as_percent_of_their_mean_size": 45.3}}}, {"quantity": "the mean weak-field Hall coefficient at 295 K, for equal relaxation times, in 1e-10 m³/C", "methods_and_checks": ["Plane-wave PAW DFT, on perfect crystals at zero pressure, some of which may really be disordered, or stable only at another pressure or temperature. The main method is r²SCAN. Every method takes the main one's 0 K lattice. The transport is semiclassical, and the scattering isn't calculated: all states are assumed to have equal times. The mean is a third of the Hall tensor's trace, and is negative for electrons. Our Hall coefficients missed their lab check, which was fixed beforehand for equal paths. In 15 nonmagnetic compounds at room temperature, two of them silicides and none an aluminide, the main method's differed from the measured ones by a median 59%, with one sign wrong, and 5 of 14 elements' signs were wrong too. For equal times the compounds' differed by 57%, with no sign wrong. With the phonons' own scattering they differed by 39%, with no sign wrong, in the 14 that gave a value. Most of the measurements are of films or were read off figures, and three doubtful ones were left out. Other studies of three of our worst misses, which we looked for only afterwards, differ from those used by up to tenfold and lie nearer to ours, so these figures may overstate our errors up to twofold."], "members": [{"member": "Au2Pb (Fd-3m)", "note": "In r²SCAN its bands' parts of the mean Hall coefficient for equal paths nearly cancel, so unequal scattering could change even its sign. In LAK the Hall tensor's terms change sharply with energy, which our row of energies may not resolve, so at 295 K it may be 10% off or more.", "r²SCAN": -27.2, "PBEsol": -27.7, "LAK": -3.49, "HSE06": -12.9, "r²SCAN with spin–orbit coupling": -39.6}, {"member": "AuPb2 (I4/mcm)", "note": "In r²SCAN its bands' parts of the mean Hall coefficient for equal paths nearly cancel, so unequal scattering could change even its sign.", "r²SCAN": -0.563, "PBEsol": -0.502, "LAK": -0.697, "HSE06": -0.443, "r²SCAN with spin–orbit coupling": -0.786}, {"member": "AuPb3 (I-42m)", "note": "In HSE06 the program warned of a possible lower state, with a gap or unpaired spins, though true metals can get that warning too. None was searched for. In r²SCAN its bands' parts of the mean Hall coefficient for equal paths nearly cancel, so unequal scattering could change even its sign. In r²SCAN, PBEsol and LAK the Hall tensor's terms change sharply with energy, which our row of energies may not resolve, so at 295 K it may be 10% off or more.", "r²SCAN": 2.74, "PBEsol": 2.56, "LAK": 3.21, "HSE06": 2.27, "r²SCAN with spin–orbit coupling": -2.28}], "agreement": {"margin": 0.05, "all methods": {"on_each_member's_sign": {"agree": 2, "disagree": 1}, "on_each_pair's_order": {"agree": 2, "disagree": 1}}, "PBEsol against r²SCAN": {"on_each_member's_sign": {"agree": 3, "disagree": 0}, "on_each_pair's_order": {"agree": 3, "disagree": 0}, "mean_difference": -0.206, "mean_absolute_difference_as_percent_of_the_mean_size": 2.4, "mean_absolute_difference_in_changes_between_members_as_percent_of_their_mean_size": 1.9}, "LAK against r²SCAN": {"on_each_member's_sign": {"agree": 3, "disagree": 0}, "on_each_pair's_order": {"agree": 3, "disagree": 0}, "mean_difference": 8.02, "mean_absolute_difference_as_percent_of_the_mean_size": 79.7, "mean_absolute_difference_in_changes_between_members_as_percent_of_their_mean_size": 79.6}, "HSE06 against r²SCAN": {"on_each_member's_sign": {"agree": 3, "disagree": 0}, "on_each_pair's_order": {"agree": 3, "disagree": 0}, "mean_difference": 4.65, "mean_absolute_difference_as_percent_of_the_mean_size": 48.8, "mean_absolute_difference_in_changes_between_members_as_percent_of_their_mean_size": 49.3}, "r²SCAN with spin–orbit coupling against r²SCAN": {"on_each_member's_sign": {"agree": 2, "disagree": 1}, "on_each_pair's_order": {"agree": 2, "disagree": 1}, "mean_difference": -5.88, "mean_absolute_difference_as_percent_of_the_mean_size": 57.8, "mean_absolute_difference_in_changes_between_members_as_percent_of_their_mean_size": 40.7}}}, {"quantity": "the transverse magnetoresistance at 295 K, in 10 T and for a path of 10 nm, in %", "methods_and_checks": ["Plane-wave PAW DFT, on perfect crystals at zero pressure, some of which may really be disordered, or stable only at another pressure or temperature. The main method is r²SCAN. Every method takes the main one's 0 K lattice. The transport is semiclassical, and the scattering isn't calculated: all states are assumed to have equal paths. It's a mean over three axes at right angles, and has no lab check."], "members": [{"member": "Au2Pb (Fd-3m)", "r²SCAN": 10.0, "PBEsol": 9.4, "LAK": 10.0, "HSE06": 6.3, "r²SCAN with spin–orbit coupling": 8.9}, {"member": "AuPb2 (I4/mcm)", "r²SCAN": 1.9, "PBEsol": 1.9, "LAK": 1.9, "HSE06": 2.0, "r²SCAN with spin–orbit coupling": 1.6}, {"member": "AuPb3 (I-42m)", "note": "In HSE06 the program warned of a possible lower state, with a gap or unpaired spins, though true metals can get that warning too. None was searched for.", "r²SCAN": 6.0, "PBEsol": 6.1, "LAK": 5.7, "HSE06": 6.3, "r²SCAN with spin–orbit coupling": 5.6}], "agreement": {"margin": 0.01, "all methods": {"on_each_member's_sign": {"agree": 3, "disagree": 0}, "on_each_pair's_order": {"agree": 2, "disagree": 0, "too_close_to_tell": 1}}, "PBEsol against r²SCAN": {"on_each_member's_sign": {"agree": 3, "disagree": 0}, "on_each_pair's_order": {"agree": 3, "disagree": 0}, "mean_difference": -0.167, "mean_absolute_difference_as_percent_of_the_mean_size": 3.9, "mean_absolute_difference_in_changes_between_members_as_percent_of_their_mean_size": 8.6}, "LAK against r²SCAN": {"on_each_member's_sign": {"agree": 3, "disagree": 0}, "on_each_pair's_order": {"agree": 3, "disagree": 0}, "mean_difference": -0.1, "mean_absolute_difference_as_percent_of_the_mean_size": 1.7, "mean_absolute_difference_in_changes_between_members_as_percent_of_their_mean_size": 3.7}, "HSE06 against r²SCAN": {"on_each_member's_sign": {"agree": 3, "disagree": 0}, "on_each_pair's_order": {"agree": 2, "disagree": 0, "too_close_to_tell": 1}, "mean_difference": -1.1, "mean_absolute_difference_as_percent_of_the_mean_size": 22.9, "mean_absolute_difference_in_changes_between_members_as_percent_of_their_mean_size": 49.4}, "r²SCAN with spin–orbit coupling against r²SCAN": {"on_each_member's_sign": {"agree": 3, "disagree": 0}, "on_each_pair's_order": {"agree": 3, "disagree": 0}, "mean_difference": -0.6, "mean_absolute_difference_as_percent_of_the_mean_size": 10.1, "mean_absolute_difference_in_changes_between_members_as_percent_of_their_mean_size": 9.9}}}]}